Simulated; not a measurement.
{"formula": "FeB4", "space_group": "Pnnm", "property": "pair of antisites", "of": {"defect": "B and Fe on each other's sites", "charge": 0}, "method": {"name": "r²SCAN supercell, relaxed in a fixed cell", "program": "dft", "known_error": "It wasn't checked against measurement; in seven tests a larger cell changed it by up to 0.34 eV, and may change it by more where the two atoms aren't neighbours or leave their sites."}, "notes": ["Two nearby atoms of unlike elements, from among B and Fe, were exchanged in a ferromagnetic supercell of 100 atoms that repeats every 9.2 Å, and all atoms were relaxed in the fixed cell.", "An element's sites are numbered in the order in which the structure lists them.", "The remaining notes are on the crystal's structure and ground state.", "The measured crystal that matches it was made under high pressure, and may be only metastable at normal pressure.", "r²SCAN puts the magnetic metals Cr, Fe and Co too low in energy beside many of their compounds, so one that has been made can seem unstable, most of all where that element is among its competing phases."], "caution": "The crystal's structure or ground state is in some doubt; see the notes after the results.", "structure": {"cell": {"a": 4.516, "b": 5.251, "c": 2.997}, "sites": [["Fe", "2a", 0, 0, 0], ["B", "4g", 0.1618, 0.3731, 0], ["B", "4g", 0.2478, 0.6874, 0]], "relaxed_in": "r²SCAN", "starting_structure": "a measured one from the Crystallography Open Database"}, "values": {"energy_to_exchange_two_nearby_atoms_eV": 3.16}, "ground_state": {"method": "r²SCAN", "program": "dft", "energy_above_hull_meV_per_atom": 14, "magnetic_order": "ferromagnetic", "kind_of_order_is_decided_in_this_method": false}, "notes_on_the_results": {"notes": ["The cheapest pair that stays exchanged is B2–Fe (1.99 Å), whose exchange takes 3.16 eV.", "The mean distance to the atoms that were nearest to each site goes from 1.81 to 1.98 Å with Fe on B2's site (4 B, which end at 1.88 to 2.08 Å) and from 2.08 to 2.13 Å with B on Fe's site (7 B and 1 Fe, which end at 1.65 to 2.79 Å). The distances that shorten by 0.4 Å or more, to under 3.6 Å, are 1 B–B from 2.12 to 1.65 Å, 2 B–Fe from 2.79 to 2.24 Å, 1 B–Fe from 3.00 to 2.28 Å, 1 B–B from 2.24 to 1.78 Å, 1 B–Fe from 3.02 to 2.48 Å, 1 B–Fe from 3.62 to 3.11 Å and 6 more, which may include new bonds. One B atom moves by 0.8 Å.", "The exchanged atoms' moments: Fe +1.3 μB, against +0.1 on its own site. Each is counted in a sphere whose size follows the atom's shortest bond, so part of a change can come from that. It changes the crystal's net moment by −1.90 μB.", "A learned potential (PET-OMat) gave DFT its first guesses, and looked for other minima only for other pairs. Also relaxed: B1–Fe (2.09 Å), 0.56 eV higher; B1–Fe (2.24 Å), 0.65 eV higher. B2–Fe (2.12 Å) doesn't count, since on relaxing one of the two atoms goes back to its own site.", "The remaining notes are on the crystal's structure and ground state.", "The magnetic order is undecided, since the lowest states are too close to rank with confidence. DFT often gives a metal weak moments that the real one lacks, so this one's may not be real."]}, "run_times": {"this_property": ["The learned potential PET-OMat, relaxations of a supercell with an antisite pair (100 atoms, 4 defect positions): 69 s on 16 vCPUs (AMD EPYC).", "r²SCAN relaxation in a fixed cell, 5 runs (100 atoms, 24 k-points, spin-polarised): from 3.4 min (7 steps) to 5.0 min (8 steps) on 16 vCPUs, summing to 20 min.", "r²SCAN single point, 6 runs (spin-polarised): from 48 s (10 atoms, 1,920 k-points) to 3.6 min (100 atoms, 24 k-points) on 16 vCPUs, summing to 12 min.", "r²SCAN single point (10 atoms, 240 k-points, spin-polarised): 19 s on 4 vCPUs (AMD EPYC).", "r²SCAN single point (100 atoms, 192 k-points, spin-polarised): 6.5 min on 32 vCPUs (AMD EPYC).", "Together these used 12 vCPU-hours.", "Its runs, timed or not, include those on the perfect crystal."]}}